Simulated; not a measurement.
{"formula": "ThNi2Si2", "space_group": "I4/mmm", "property": "surface energy and work function", "of": {"face": "(1 0 3)", "termination": "Ni, with Si at 0.36 Å beneath it as cut"}, "method": {"name": "r²SCAN on a slab", "program": "dft", "known_error": "In our r²SCAN tests, work functions were 0.2 eV too low on average and up to 0.7 (37 faces of 16 crystals), and five elements' mean surface energies within 21% of measurement; compounds' are untested."}, "notes": ["The slab has no spin, so any moment that Ni would take up at the face is left out.", "The surface stress is rough: in our test on one face of a metal, it went from 0.8 to 1.9 N/m with the mesh and the thickness.", "The cut breaks 19.0 Th–Ni (3.13 Å), 12.7 Th–Si (3.14 Å), 6.3 Ni–Si (2.33 Å) and 3.2 Si–Si (2.49 Å) bonds per nm², for the two new faces together.", "The slab is bare and stoichiometric. A learned potential (PET-OMat) chose its cut and starting positions, from which r²SCAN relaxed it. A reconstruction may have been missed, and no other thickness was tried.", "The values leave out spin–orbit coupling.", "The remaining notes are on the crystal's structure and ground state.", "A real form can lie above another if it is made at high pressure or temperature. DFT can also misrank two forms, as r²SCAN puts rutile above anatase, and hcp Co above bcc."], "caution": "The crystal's structure or ground state is in some doubt; see the notes after the results.", "structure": {"cell": {"a": 4.074, "c": 9.499}, "sites": [["Th", "2a", 0, 0, 0], ["Ni", "4d", 0, 0.5, 0.25], ["Si", "4e", 0, 0, 0.369]], "relaxed_in": "r²SCAN", "starting_structure": "a measured one from the Crystallography Open Database", "slab": {"atoms": 30, "thickness_A": 15.0, "surface_cell": {"a": 4.07, "b": 8.0, "gamma": 104.7}}}, "values": {"surface_energy_J_per_m2": 1.53, "work_function_eV": 3.93, "tensile_surface_stress_averaged_over_directions_N_per_m": -0.1, "outer_atoms_move_out_from_slab_middle_A": {"Ni": -0.43}}, "ground_state": {"method": "r²SCAN", "program": "dft", "energy_above_hull_meV_per_atom": 14, "magnetic_order": "none"}, "notes_on_the_results": {"notes": ["The remaining notes are on the crystal's structure and ground state.", "The crystal lies 14 meV per atom above another structure of this formula, one built by analogy with a form of ThPt₂Si₂, in space group P4/nmm."]}, "run_times": {"this_property": ["The learned potential PET-OMat, first guess at the structure, which DFT may not use (5 atoms): 11 s on 4 vCPUs (AMD EPYC).", "The learned potential PET-OMat, screening and relaxations of candidate slabs, 3 runs (at most 112 atoms): from 30 s (1 face) to 81 s (12 faces) on 16 vCPUs, summing to 2.8 min.", "r²SCAN relaxation in a fixed cell (30 atoms, 45 k-points, cell with vacuum, 6 steps): 94 s on 4 vCPUs (AMD EPYC 9R45).", "r²SCAN single point, 3 runs: from 20 s (5 atoms, 14×14×14 k-mesh) to 1.8 min (30 atoms, 98 k-points, cell with vacuum) on 4 vCPUs, summing to 2.9 min.", "r²SCAN relaxation in a fixed cell, 4 runs (cell with vacuum): from 15 s (15 atoms, 81 k-points, 5 steps) to 63 s (40 atoms, 36 k-points, 5 steps) on 16 vCPUs (AMD EPYC), summing to 2.4 min.", "r²SCAN single point, 2 runs: 44 s (15 atoms, 196 k-points, cell with vacuum) and 47 s (5 atoms, 3,528 k-points) on 4 vCPUs (AMD EPYC).", "r²SCAN single point, 5 runs: from 19 s (10 atoms, 1,372 k-points) to 63 s (40 atoms, 84 k-points, cell with vacuum) on 16 vCPUs (AMD EPYC), summing to 2.9 min.", "Together these used 2.6 vCPU-hours.", "These runs were for 5 cuts of its faces together."]}}